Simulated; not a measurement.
{"formula": "Sc4GeSe2", "space_group": "Cmcm", "property": "electric field gradients and quadrupole couplings", "method": {"name": "r²SCAN", "program": "dft", "known_error": "In our tests on 74 crystals, none a known magnet or with a U, 83 quadrupole couplings lay typically 10% from the measured ones, but small ones can be far off, and in four salts with nearly degenerate d orbitals Fe's Mössbauer splittings were mostly 1.6 to 3 times too large."}, "notes": ["The gradients are for atoms at rest. Vzz is the tensor's principal value of largest size. A coupling is the size of eQVzz/h, for the isotope's tabulated quadrupole moment Q (Stone, IAEA, INDC(NDS)-0833, 2021). A site's number counts its element's sites in the structure's order.", "The gradients are those of the magnetic state, whose order, uneven filling of the orbitals or slight distortion can give a site a gradient or an asymmetry that the structure's symmetry forbids. Where it makes a site's atoms differ, the largest is given. An NQR line leaves out the hyperfine field of that order, which would split it."], "caution": "Some of these results are doubtful; see the notes after them.", "structure": {"cell": {"a": 3.825, "b": 12.401, "c": 12.529}, "sites": [["Sc", "4a", 0, 0, 0], ["Sc", "4c", 0, 0.4531, 0.25], ["Sc", "8f", 0, 0.2769, 0.6284], ["Ge", "4c", 0, 0.1071, 0.25], ["Se", "8f", 0, 0.3625, 0.0623]], "relaxed_in": "r²SCAN", "starting_structure": "a calculated one from the Alexandria database"}, "values": {"sites": {"Sc1": {"Vzz_1e21_V_per_m2": 1.71, "asymmetry": 0.06, "Vzz_axis": "at 84° to its shortest bond (to Se)", "isotope": "45Sc", "quadrupole_coupling_size_MHz": 9.1, "highest_NQR_line_MHz": 1.95}, "Sc2": {"Vzz_1e21_V_per_m2": 0.76, "asymmetry": 0.81, "Vzz_axis": "along c", "isotope": "45Sc", "quadrupole_coupling_size_MHz": 4.05, "highest_NQR_line_MHz": 0.807}, "Sc3": {"Vzz_1e21_V_per_m2": -1.6, "asymmetry": 0.04, "Vzz_axis": "at 37° to its shortest bond (to Se)", "isotope": "45Sc", "quadrupole_coupling_size_MHz": 8.51, "highest_NQR_line_MHz": 1.82}, "Ge": {"Vzz_1e21_V_per_m2": 8.32, "asymmetry": 0.66, "isotope": "73Ge", "quadrupole_coupling_size_MHz": 39.5, "highest_NQR_line_MHz": 6.33}, "Se": {"Vzz_1e21_V_per_m2": -2.66, "asymmetry": 0.18}}}, "ground_state": {"method": "r²SCAN", "program": "dft", "energy_above_hull_meV_per_atom": 80, "magnetic_order": "ferromagnetic", "kind_of_order_is_decided_in_this_method": false}, "notes_on_the_results": {"notes": ["At Ge and Se, a coarser mesh of k-points may change the gradient by up to a quarter, or by 0.04 × 10²¹ V/m² where it is small.", "Where the asymmetry is near 1, Vzz's sign and axis say little.", "The remaining notes are on the crystal's structure and ground state.", "The magnetic order is undecided, since the lowest states are too close to rank with confidence. DFT often gives a metal weak moments that the real one lacks, so this one's may not be real."]}, "run_times": {"this_property": ["r²SCAN single point with electric field gradients, 2 runs (14 atoms, spin-polarised): 64 s (324 k-points) and 87 s (640 k-points) on 16 vCPUs (AMD EPYC)."]}}